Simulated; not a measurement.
{"formula": "Au3SnSb", "space_group": "P2_1/m", "property": "plasma frequency and Fermi velocity", "method": {"name": "r²SCAN+rVV10", "program": "The DFT code and BoltzTraP2 26.3.1", "known_error": "In our tests on 28 metals, its plasma frequencies missed the measured ones by 13% in the median and were mostly too high, most of all in the magnets Fe and FeSn, at 1.7 and 2.6 times the measured."}, "notes": ["BoltzTraP2 interpolated the bands from 660 irreducible k-points. The sums over the Fermi surface are at 300 K, without spin–orbit coupling. The plasma frequency is Drude's, unscreened. All electrons are taken to have one mean free path λ, which isn't calculated. Correlations that make electrons heavier are left out."], "structure": {"cell": {"a": 4.827, "b": 7.226, "c": 7.088, "beta": 104.93}, "sites": [["Au", "2e", 0.1083, 0.25, 0.4586], ["Au", "4f", 0.2656, 0.0553, 0.1513], ["Sn", "2e", 0.724, 0.25, 0.0844], ["Sb", "2e", 0.6772, 0.25, 0.6263]], "relaxed_in": "r²SCAN+rVV10", "starting_structure": "a calculated one from the Alexandria database"}, "values": {"plasma_frequency_eV": 4.13, "rms_fermi_velocity_1e5_m_per_s": 7.32, "resistivity_times_mean_free_path_1e-16_ohm_m2": 22.5, "lowest_plasma_frequency_eV": 3.4, "highest_plasma_frequency_eV": 4.89, "resistivity_times_mean_free_path_along_best_axis_1e-16_ohm_m2": 16.5, "resistivity_times_mean_free_path_along_worst_axis_1e-16_ohm_m2": 32.7}, "ground_state": {"method": "r²SCAN+rVV10", "program": "dft", "energy_above_hull_meV_per_atom": 83, "magnetic_order": "none"}, "notes_on_the_results": {"notes": ["The plasma frequency is 4.89 eV at 5° from a, 3.96 at 5° from the normal to the ab plane and 3.40 along b, with a root mean square of 4.13. On their own k-mesh, these sums have 0.29 states per eV and atom at the Fermi level.", "The resistivity times λ is 16.5 × 10⁻¹⁶ Ω m² at 5° from a, 23.6 at 5° from the normal to the ab plane and 32.7 along b, with a harmonic mean of 22.5."]}, "run_times": {"this_property": ["r²SCAN+rVV10 single point with band energies, 5 runs (10 atoms, 192 k-points): from 9 s (bands at 103 k-points) to 38 s (bands at 660 k-points) on 16 vCPUs, summing to 1.9 min.", "BoltzTraP2, band interpolation and Boltzmann transport, 3 runs (10 atoms, 5 bands): from 8 s (103 irreducible k-points) to 9 s (249 irreducible k-points) on 4 vCPUs (AMD EPYC), summing to 25 s.", "Together these used 33 vCPU-minutes."]}}